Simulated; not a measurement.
{"molecule": "Zr(OMe)4(NHMe2)", "what": "The cross section and rate for the ionisation of (dimethylamine)tetramethoxozirconium by electrons, with its polarisability, in the gas", "formula": "C6H19NO4Zr", "ligands": {"OMe": "methoxo", "NHMe2": "dimethylamine"}, "about": "Each species is calculated as one molecule in vacuum, in its lowest form found. Molecules are chosen to fill series, and some have never been made.", "series": ["The ions of M(OMe)4(NHMe2), in the gas", "The ions of Zr(NHMe2)X4, in the gas", "The ions of Zr(OMe)4L (L neutral), in the gas"], "method": {"structure": "The lowest form found of the neutral, a singlet, from starts that the learned potential OrbMol-v2 proposed. It was relaxed in ωB97X-D3(BJ), in PySCF.", "cross_section": "The binary-encounter-Bethe (BEB) model of Kim and Rudd (Phys. Rev. A 50, 3954), a formula with no fitted constant, on the binding and kinetic energies of Hartree–Fock orbitals from PySCF 2.15.1. Those are in def2-TZVP. The level with the largest share (98%) of the orbital that ωB97X-D3(BJ)'s ion lacks is moved to ωB97M-V's vertical ionisation energy, as is any that lies above that, and the others keep Hartree–Fock's energies, which are often too deep. The rates depend strongly on those levels, so they're rougher than the peak. It's the total over all the ions that a collision gives, but leaves out excitation followed by autoionisation. Orbitals of like energies are listed together. Atoms beyond Ne have that basis uncontracted, and SBKJC core potentials, after Huo and Kim (Chem. Phys. Lett. 319, 576). Ionisation from those cores is left out.", "on_G₀W₀'s_levels": "The same sum, on ωB97X-D3(BJ)'s orbitals in that basis, with their binding energies from PySCF's G₀W₀ (density-fitted, by analytic continuation), and with no level moved. Each estimates a band of the photoelectron spectrum, without spin–orbit coupling, though beyond about 20 eV a real band often breaks up into satellites. Levels that DFT puts deeper than 40 eV only keep DFT's energies, and are marked so. A level's make-up is Löwdin's, in the free atoms' orbitals.", "dipole_and_polarisability": "ωB97M-V without its VV10 term, in PySCF, with all electrons in x2c-TZVPPall and diffuse functions. The polarisability is the electronic part alone, from the dipole in small static fields."}, "checks_against_measurements": ["On 1 measured peak cross section of a transition metal's compound, BEB on Hartree–Fock's levels is off by 0.30 Å² (2.0%), but that is too few to judge. BEB on G₀W₀'s levels is off by 9.7%.", "The rates, and the cross sections away from the peak, aren't checked.", "On 23 measured first photoelectron bands of transition metals' compounds (mostly closed shells), G₀W₀ is off by a mean of 0.25 eV (2.6%) and at most 0.7 eV, which passes the limit of 5% that was set beforehand. Their deeper levels aren't checked.", "On 16 measured polarisabilities (of hydrides, halides, three metallocenes and OsO4), ωB97M-V is off by a mean of 0.31 Å³ (3.6%), which passes the limit of 6% that was set beforehand, as do its trends. It had no case like this one, so this counts as unchecked."], "vertical_ionisation_energy_eV": {"ωB97M-V": 9.25, "PBE0-D3(BJ)": 8.61, "r²SCAN-D4": 8.14, "B2GP-PLYP-D3(BJ)": 9.05}, "Hartree–Fock_orbitals_[binding_eV,kinetic_eV,electrons]": [[11.0, 54.4, 6, "moved to the ionisation energy"], [11.5, 50.1, 6], [12.0, 45.8, 6], [14.3, 33.1, 4], [15.0, 27.8, 2], [15.6, 46.4, 6], [16.0, 34.4, 6], [16.3, 47.5, 2], [16.4, 40.8, 4], [16.5, 35.7, 6], [16.8, 34.5, 2], [17.6, 30.2, 2], [18.7, 31.8, 2], [23.9, 41.3, 6], [24.0, 43.2, 4], [26.1, 37.1, 2], [33.5, 47.9, 2], [34.5, 69.6, 6], [35.1, 69.8, 2], [41.7, 41.9, 6], [68.5, 27.8, 2], [306.3, 436.0, 12], [424.1, 601.9, 2], [558.0, 794.4, 8]], "BEB_cross_section_Å²": {"10 eV": 0.249, "12 eV": 1.06, "15 eV": 3.37, "20 eV": 9.14, "30 eV": 18.6, "50 eV": 27.2, "70 eV": 29.6, "100 eV": 29.6, "200 eV": 24.3, "500 eV": 14.6, "1000 eV": 8.96}, "its_peak": {"eV": 82, "Å²": 29.9}, "BEB_rate_coefficient_for_Maxwellian_electrons_m³_per_s": {"kT = 2 eV": {"value": 6.3e-16, "with_the_methods'_highest_and_lowest_ionisation_energies": [6.3e-16, 1.1e-15]}, "kT = 3 eV": {"value": 5e-15, "with_the_methods'_highest_and_lowest_ionisation_energies": [5e-15, 6.9e-15]}, "kT = 5 eV": {"value": 3.4e-14, "with_the_methods'_highest_and_lowest_ionisation_energies": [3.4e-14, 4e-14]}, "kT = 10 eV": {"value": 1.9e-13, "with_the_methods'_highest_and_lowest_ionisation_energies": [1.9e-13, 2e-13]}}, "on_G₀W₀'s_levels": {"G₀W₀_levels_[binding_eV,kinetic_eV,electrons,make-up]": [[9.5, 57.9, 6, "77% O 2p"], [9.9, 54.2, 2, "57% O 2p"], [10.2, 52.5, 4, "68% O 2p"], [10.6, 47.4, 6, "41% O 2p"], [13.5, 33.6, 4, "48% C 2p, 36% H 1s"], [14.2, 28.5, 2, "59% C 2p, 37% H 1s"], [14.3, 46.8, 6, "42% O 2p, 32% C 2p"], [14.7, 33.1, 6, "50% C 2p, 26% H 1s"], [14.9, 37.4, 4, "40% C 2p, 32% O 2p"], [14.9, 46.4, 4, "44% O 2p, 32% C 2p"], [15.2, 32.5, 4, "47% C 2p, 24% O 2p"], [15.5, 35.8, 2, "45% C 2p, 26% N 2p"], [16.1, 30.1, 2, "45% C 2p, 21% N 2p"], [17.2, 32.6, 2, "34% C 2p, 34% N 2p"], [21.3, 42.6, 4, "34% H 1s, 33% C 2s"], [21.3, 44.7, 6, "34% C 2s, 32% H 1s"], [23.2, 38.3, 2, "48% C 2s, 31% H 1s"], [28.8, 49.0, 2, "45% N 2s, 20% C 2s"], [29.2, 70.1, 8, "60% O 2s"], [36.6, 40.9, 6, "91% Zr 4p"], [60.1, 27.8, 2, "96% Zr 4s", "DFT's"], [280.3, 435.6, 12, "99% C 1s", "DFT's"], [392.9, 601.4, 2, "100% N 1s", "DFT's"], [521.8, 793.8, 8, "100% O 1s", "DFT's"]], "BEB_cross_section_Å²": {"10 eV": 0.157, "12 eV": 1.68, "15 eV": 4.58, "20 eV": 11.9, "30 eV": 22.5, "50 eV": 31.7, "70 eV": 34.0, "100 eV": 33.6, "200 eV": 27.3, "500 eV": 16.3, "1000 eV": 9.94}, "its_peak": {"eV": 79, "Å²": 34.2}, "BEB_rate_coefficient_for_Maxwellian_electrons_m³_per_s": {"kT = 2 eV": 8.4e-16, "kT = 3 eV": 6.7e-15, "kT = 5 eV": 4.3e-14, "kT = 10 eV": 2.3e-13}, "agreement": "Its first level, at 9.48 eV, is 3% above ωB97M-V's vertical ionisation energy. Its peak is 14% above that on Hartree–Fock's levels, and its rate at kT = 3 eV is 33% above theirs."}, "in_ωB97M-V": {"dipole_moment_D": 1.3, "mean_polarisability_Å³": 21.9}, "atoms_in_ωB97X-D3(BJ)_Å": "Zr 0.000 0.000 0.000; C 2.200 2.177 -1.229; O 1.285 1.261 -0.719; H 2.136 3.142 -0.693; H 2.011 2.371 -2.301; H 3.235 1.801 -1.129; C -0.808 2.499 1.798; O -0.875 1.185 1.324; H -0.577 2.517 2.880; H -1.773 3.020 1.653; H -0.027 3.083 1.275; C -0.968 -0.092 -3.025; O -0.974 -0.433 -1.669; H -1.944 0.330 -3.331; H -0.776 -0.982 -3.654; H -0.188 0.659 -3.254; C 2.614 -1.661 0.752; O 1.246 -1.385 0.666; H 2.921 -1.807 1.805; H 2.866 -2.585 0.198; H 3.224 -0.838 0.333; C -3.010 -1.136 0.631; N -1.631 -1.569 0.897; C -1.400 -1.847 2.320; H -3.750 -1.871 0.998; H -3.175 -0.176 1.141; H -3.137 -0.988 -0.450; H -1.439 -2.409 0.359; H -1.517 -0.907 2.880; H -2.113 -2.592 2.716; H -0.372 -2.209 2.452", "run_times": ["ωB97X-D3(BJ) relaxations of a neutral species, with its vibrations, and its single points in four functionals and with spin–orbit coupling, and its ions at that structure, its Hartree–Fock orbitals and its dipole in small fields, in PySCF (31 atoms): 2,736 s on 16 vCPUs (AMD EPYC).", "ωB97X-D3(BJ) single points of a neutral and its cation, with the neutral's Hartree–Fock orbitals and G0W0 levels, in PySCF (31 atoms): 719 s on 16 vCPUs (AMD EPYC)."]}